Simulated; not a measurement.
{"formula": "LiAuGa2S4", "space_group": "I-4", "property": "effective masses", "method": {"name": "r²SCAN without spin–orbit coupling or phonons, as the bare bands' conductivity masses, averaged over each edge's carriers at 300 K", "program": "The DFT code and BoltzTraP2 26.3.1", "known_error": "In our tests against HSE06 with spin–orbit coupling, r²SCAN's mean masses were 8% off for the electrons of 12 semiconductors and 13% off for the holes of nine, which were mostly too light."}, "notes": ["A carrier's mass is the harmonic mean over directions.", "The distance to the next band is the least at one k-point, among the states within 0.1 eV of the edge.", "Spin–orbit coupling on its heavy atoms can change the masses markedly.", "Coordinates of k are in the reciprocal axes of the conventional cell.", "The remaining notes are on the crystal's structure and ground state.", "The gap in r²SCAN is typically 20 to 30% too narrow, by our tests.", "With spin–orbit coupling a gap in r²SCAN is usually too narrow, so it needn't be nearer the real one than the gap without."], "structure": {"cell": {"a": 5.608, "c": 10.437}, "sites": [["Li", "2a", 0, 0, 0], ["Au", "2c", 0, 0.5, 0.25], ["Ga", "2b", 0, 0, 0.5], ["Ga", "2d", 0, 0.5, 0.75], ["S", "8g", 0.2225, 0.2563, 0.6215]], "relaxed_in": "r²SCAN", "starting_structure": "a calculated one from the Open Quantum Materials Database"}, "values": {"electron_mass_mₑ": 0.23, "electron_masses_by_direction_mₑ": {"in the ab plane": 0.22, "along c": 0.24}, "electron_density_of_states_mass_mₑ": 0.22, "effective_density_of_conduction_states_at_300_K_per_cm3": 2.6e+18, "conduction_bottom_at": "Γ", "distance_to_the_next_conduction_band_eV": 1.43, "hole_mass_mₑ": 2.4, "hole_masses_by_direction_mₑ": {"in the ab plane": 2.0, "along c": 4.2}, "hole_density_of_states_mass_mₑ": 6.3, "effective_density_of_valence_states_at_300_K_per_cm3": 4e+20, "valence_top_at": "near k = (0.33, 0.06, 1)", "distance_to_the_next_valence_band_eV": 0.02}, "ground_state": {"method": "r²SCAN", "program": "dft", "energy_above_hull_meV_per_atom": 46, "magnetic_order": "none"}, "run_times": {"this_property": ["r²SCAN single point with band energies, 2 runs (8 atoms, 4×4×4 k-mesh): 17 s (bands at 67 k-points) and 24 s (bands at 75 k-points) on 4 vCPUs (Intel Xeon).", "r²SCAN single point with band energies, 4 runs (8 atoms, 4×4×4 k-mesh): from 11 s (bands at 262 k-points) to 24 s (bands at 286 k-points) on 16 vCPUs, summing to 73 s.", "BoltzTraP2, band interpolation and Boltzmann transport (8 atoms, 4 bands, 650 irreducible k-points): 42 s on 4 vCPUs (AMD EPYC).", "Together these used 25 vCPU-minutes."]}}